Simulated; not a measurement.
{"material": "amorphous Nb₇₃Bi₂₇ oxide", "nominal_atomic_percent": {"Bi": 8.36, "Nb": 22.6, "O": 69.04}, "how_its_cells_were_made": "The learned potential PET-MAD-S 1.6 cooled 6 melts of about 98 atoms (starting temperature 3400 to 4100 K) at 75 to 90 K/ps, with its pressure corrected to DFT's, to 45% of their starting temperature, and then to 300 K in a few ps. VASP, in r²SCAN+rVV10 without spin, then relaxed each glass's atoms and volume at 0 K. Springs kept the hot anions from pairing. So fast a quench leaves more disorder than a real glass has, and the composition may really crystallise or unmix.", "cells": 6, "density": {"method": "The volume that VASP's r²SCAN+rVV10 gave after the learned potential's quench.", "known_error": "It was 4% from the measured density (root mean square) in 45 oxide glasses and dense films.", "g_per_cm3": 5.39}, "thermal_conductivity": {"method": "Calculated by the harmonic theory of Allen and Feldman, in r²SCAN+rVV10 without spin, by our plane-wave PAW DFT code. That relaxed each cell's atoms again at its volume, to 0.003 eV/Å, and found its force constants by perturbation theory, at 500 eV and Γ. They were interpolated to 4×4×4 wavevectors, with the long-ranged forces of the Born charges. A mode's diffusivity sums its couplings to the others by the heat flux, and we gave that sum's delta function a Gaussian's standard deviation of 0.95 to 1.1 meV, which is four spacings of the lower half of the modes. The modes have Bose–Einstein statistics, and the structure is frozen at every temperature. Anharmonicity, the long free paths of sound waves, any electrons' heat and a film's interfaces are left out.", "known_error": "It usually reads low, and it failed its check on films. For about 55 bulk oxide glasses at room temperature, it gave a median 0.8 of the measured value, and 0.65 to 1.1 for eight in ten. About a quarter of those were measured as diffusivities, which we multiplied by our own heat capacities. For 19 oxide and nitride films the median was 0.8 too, but that range was 0.5 to 1.6, and it predicted the changes between one laboratory's films no better than assuming none. In–Zn and In–Ga–Zn oxides read 0.45 to 0.75, and no oxide of Hf or Zr could be checked. Other temperatures are nearly unchecked, and the cold values can be much lower still, as Si₃N₄'s was at 100 K.", "numerical_tests": "In tests on three to fourteen oxide cells each, other k-points, a higher cutoff or HSE06 moved the value at 300 K by under 2%. Twice the atoms moved Al₂O₃'s by 2%, and SiO₂'s by −1 ± 8%. VASP's force constants, with our own sum, agreed within 3% in two cells.", "cautions": ["Some of these results are doubtful; see the notes after them."], "at_300_k_w_per_m_k": 0.657, "its_standard_error_over_the_cells": 0.01, "by_cell_at_300_k_w_per_m_k": {"1": 0.677, "2": 0.679, "3": 0.672, "4": 0.678, "5": 0.649, "6": 0.59}, "thermal_diffusivity_at_300_k_mm2_per_s": 0.318, "by_temperature_w_per_m_k": {"100 K": 0.337, "150 K": 0.458, "200 K": 0.546, "250 K": 0.61, "300 K": 0.657, "400 K": 0.719, "500 K": 0.754, "600 K": 0.776}, "notes_on_the_results": {"cautions": ["In cell 1, some interpolated modes away from Γ are imaginary, and are left out."]}}, "minimum_thermal_conductivity": {"method": "Cahill and Pohl's formula, for comparison, with the speeds of sound from Voigt's averages of VASP's r²SCAN+rVV10 elastic constants. For those a learned potential proposed how the ions follow a strain.", "known_error": "For about 75 oxides and nitrides, the value at 300 K was a median 1.0 times the measured one, and 0.7 to 1.6 for eight in ten. Such cells' Young's moduli average about a fifth under the measured ones, so the speeds are probably a tenth low.", "longitudinal_and_transverse_speeds_km_per_s": [3.86, 2.14], "at_300_k_w_per_m_k": 0.7, "at_high_temperature_w_per_m_k": 0.74}, "thermodynamics": {"method": "Our harmonic sums over the same r²SCAN+rVV10 modes of our DFT code, at constant volume.", "known_error": "They weren't checked against measurements. They leave out anharmonicity, expansion, the glass transition and the configurational entropy.", "heat_capacity_j_per_g_k": {"100 K": 0.174, "150 K": 0.251, "200 K": 0.309, "250 K": 0.352, "300 K": 0.384, "400 K": 0.425, "500 K": 0.45, "600 K": 0.464}, "vibrational_entropy_at_300_k_j_per_k_and_mole_of_atoms": 21.8, "zero_point_energy_mev_per_atom": 66.8}, "vibrations": {"method": "Our sums over the same harmonic r²SCAN+rVV10 modes and Allen–Feldman diffusivities of our DFT code, with the cells pooled. A participation ratio is 1 where all atoms share a mode's energy equally.", "known_error": "They weren't checked against measurements. In four cells of various glasses, VASP's wavenumbers agreed within about 5 cm⁻¹ (root mean square). So small a cell describes the lowest band poorly, and overstates a localised mode's participation ratio.", "columns": ["per cent of the modes", "their mean diffusivity in mm²/s", "per cent of the conductivity at 300 K", "their mean participation ratio at Γ", "per cent of the infrared intensity at Γ, by the Born charges of every cell"], "by_wavenumber_per_cm": {"0 to 50": [3.8, 0.578, 9.1, 0.16, 0.3], "50 to 100": [9.1, 0.371, 13.8, 0.23, 1.8], "100 to 150": [9.0, 0.343, 12.3, 0.39, 2.9], "150 to 200": [9.0, 0.323, 11.4, 0.43, 4.3], "200 to 250": [9.1, 0.318, 10.9, 0.42, 6.7], "250 to 300": [8.6, 0.311, 9.6, 0.42, 6.8], "300 to 350": [7.4, 0.299, 7.5, 0.4, 8.1], "350 to 400": [6.7, 0.257, 5.5, 0.34, 5.6], "400 to 450": [5.9, 0.215, 3.8, 0.29, 6.6], "450 to 500": [5.2, 0.205, 2.9, 0.23, 7.7], "500 to 550": [4.0, 0.233, 2.3, 0.2, 9.6], "550 to 600": [3.9, 0.271, 2.4, 0.21, 8.8], "600 to 650": [4.2, 0.287, 2.4, 0.24, 10.3], "650 to 700": [3.2, 0.292, 1.8, 0.22, 7.7], "700 to 750": [2.0, 0.396, 1.3, 0.22, 5.1], "750 to 800": [2.1, 0.388, 1.2, 0.24, 2.3], "800 to 850": [2.3, 0.297, 0.9, 0.2, 2.5], "850 to 900": [2.4, 0.232, 0.6, 0.15, 1.7], "900 to 950": [1.8, 0.17, 0.3, 0.11, 1.3], "950 to 1000": [0.2, 0.011, 0.0, 0.05, 0.1]}}, "dielectric_response": {"method": "Perturbation theory in r²SCAN+rVV10 by our DFT code, on a shifted 2×2×2 mesh, with the ions' part from the harmonic modes at Γ. One soft mode can dominate that part in a cell, so these are medians over every cell.", "known_error": "These weren't themselves checked against measurements. In 356 oxide cells both constants were a median 2% above those of a method in VASP, whose static constant erred by about 25% against measured oxides. That one was 1.6 to 1.8 times too high for five of nine films with much La or Zr, and only 0.4 to 0.6 of the four highest measured constants, those of Nb₂O₅, SrTa₂O₆, LaLuO₃ and a bismuth borate.", "electronic_dielectric_constant": 4.69, "static_dielectric_constant": 28.7, "mean_born_charges_e": {"Bi": 4.63, "Nb": 6.02, "O": -2.54}}, "run_times": ["r²SCAN+rVV10 relaxation, perturbation theory with a field and Allen–Feldman sums in our DFT code, 6 runs (97 to 103 atoms): 584 to 734 s each on 16 vCPUs (AMD EPYC)."]}